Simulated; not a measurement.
{"formula": "RbCu2VS4", "space_group": "Ama2", "property": "the band gap in LAK, TASK, mTASK or HLE17, semilocal stand-ins for a hybrid", "method": {"name": "a meta-GGA made for gaps, starting from the crystal as relaxed in r²SCAN", "program": "VASP 6.6.1", "settings": {"functional": "HLE17"}, "run_in": "HLE17", "in_general": "Each meta-GGA is self-consistent on the ground state's structure and magnetic order, without spin–orbit coupling. Against measured gaps, our mean signed errors for s–p semiconductors and for insulators over 4.5 eV were: TASK +0.1 and −0.5 eV, mTASK +0.4 and +0.5, LAK −0.2 and −2.4, HLE17 −0.3 and −1.7, and r²SCAN −0.6 and −2.5. All were low for oxides with empty d shells, and TASK averaged −0.7 in oxides and fluorides. VASP gives the levels, and our own scripts find the band edges. Any check in GPAW calls Libxc through a wrapper of our own for LAK and HLE17, and makes some of its PAW files afresh.", "caveats": ["HLE17's authors scaled its exchange and correlation empirically, partly to match semiconductors' measured band gaps, and this crystal may have been among those used."]}, "structure": {"cell": {"a": 7.404, "b": 18.397, "c": 5.391}, "sites": [["Rb", "4b", 0.25, 0.1826, 0], ["Cu", "4a", 0, 0, 0.2629], ["Cu", "4b", 0.25, 0.396, 0.2464], ["V", "4b", 0.25, 0.3934, 0.7468], ["S", "4b", 0.25, 0.2991, 0.5096], ["S", "4b", 0.25, 0.4927, 0.5137], ["S", "8c", 0.0095, 0.3942, 0.9814]], "relaxed_in": "r²SCAN", "starting_structure": "a measured one from the Crystallography Open Database"}, "values": {"band_gap_in_HLE17_in_eV": 1.23, "excess_of_the_least_direct_gap_over_the_band_gap_in_HLE17_in_eV": 0.09}, "notes_on_the_results": {"notes": ["Band gap in HLE17, by VASP, on the structure that r²SCAN gave: 1.23 eV, indirect, from the zone-boundary point k = (0, 0.5, 0.5) to Γ. The least direct gap is 1.32 eV, at the zone-boundary point k = (0, 1, 0). Here k is in the reciprocal axes of the conventional cell.", "Band gap in r²SCAN itself, by our DFT code in the ground state: 1.28 eV, indirect, from the zone-boundary point k = (0, 0.5, 0.5) to Γ."]}, "run_times": {"this_calculation": ["VASP, HLE17 ground state and band-edge search (16 atoms, 36 k-points): 14 min on 16 vCPUs (AMD EPYC)."]}}